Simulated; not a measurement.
{"formula": "LaYCu4", "space_group": "Immm", "property": "orbital make-up of the electronic states", "method": {"name": "r²SCAN, with Löwdin's projections of the states", "program": "our DFT code", "known_error": "In our tests on 61 crystals, our DFT code and VASP agreed within 0.05 eV on a centre and 1 point on a share nine times in ten, but another choice of orbitals often changes a share by 10 to 60% of itself, and typically moves a centre by 0.1 eV, or by 0.3 for an early metal's d and 0.7 for a metal's p."}, "notes": ["Our DFT code projects the states on free atoms' orbitals, made orthogonal by Löwdin's method, and our own script averages over energy, so counts and shares are approximate.", "A shell's centre is the mean energy of the middle 80% of its filled states, over all its element's atoms, and its marks are the means around their 10% and 90% points. Its count includes its share of the bonds, so a formally empty shell has one too.", "Energies are from the Fermi level, and states are counted down to −12 eV, or −17 for La 5d and Y 4d. A shell may have gaps between its marks, so its centre is a mean and needn't be a level. Weight in a distant band can pull a mark far out, and the centre too.", "Densities of states are of both spins, and are converged to about 5%, except beside narrow peaks and in dips. Those at the Fermi level are averaged over about 0.1 eV, so beside a steep edge they take in its tail.", "The rest of the states lies in shells that aren't named, such as most elements' outer s, or in no orbital, as between the atoms. Most metals' empty p shells aren't projected on, so their neighbours' counts and shares take in part of that weight.", "The d shells of La and Y are wide enough to take in part of the neighbours' states, so their weight in the filled states and at the Fermi level can be too high.", "The f shell of La is empty in the free atom, so its count is mixed in from other states, and its weight in the filled states and at the Fermi level depends much on the projection."], "structure": {"cell": {"a": 4.225, "b": 7.368, "c": 7.471}, "sites": [["La", "2a", 0, 0, 0], ["Y", "2c", 0.5, 0.5, 0], ["Cu", "8l", 0, 0.3337, 0.2423]], "relaxed_in": "r²SCAN", "starting_structure": "a calculated one from the Alexandria database"}, "values": {"filled_shells": {"La 5d": {"electrons_per_atom": 2.5, "centre_eV": -2.41, "lower_mark_eV": -4.8, "upper_mark_eV": -0.3}, "La 4f": {"electrons_per_atom": 0.2, "centre_eV": -1.96, "lower_mark_eV": -3.9, "upper_mark_eV": -0.2}, "Y 4d": {"electrons_per_atom": 2.1, "centre_eV": -2.23, "lower_mark_eV": -4.6, "upper_mark_eV": -0.2}, "Cu 3d": {"electrons_per_atom": 9.7, "centre_eV": -3.24, "lower_mark_eV": -4.0, "upper_mark_eV": -2.4}}, "states_at_the_fermi_level_per_eV_per_atom": 0.54, "mean_states_per_eV_per_atom_in_ranges_from_the_fermi_level": {"−1.5 to 0 eV": 0.45, "−0.3 to 0 eV": 0.57, "0 to 0.3 eV": 0.59, "0 to 1.5 eV": 0.81}, "shares_at_the_fermi_level_percent": {"La 5d": 28, "Y 4d": 27, "Cu 3d": 8, "La 4f": 3, "the rest": 34}, "states_at_the_fermi_level_per_eV_per_atom_of_its_element": {"La 5d": 0.89, "La 4f": 0.11, "Y 4d": 0.85, "Cu 3d": 0.064}}, "ground_state": {"method": "r²SCAN", "program": "our DFT code", "energy_above_hull_meV_per_atom": 11, "magnetic_order": "none"}, "notes_on_the_results": {"notes": ["Within 1.5 eV of the Fermi level the density of states, per eV and atom and averaged over about 0.1 eV, is highest (1.05) at +0.95 eV. Within 1.5 eV of the Fermi level it is lowest (0.30) at −0.85 eV."]}, "run_times": {"this_property": ["Our DFT code, r²SCAN single point with density of states (6 atoms, 10×10×10 k-mesh, 18×18×18 k-mesh for the density of states): 38 s on 16 vCPUs (AMD EPYC)."]}}